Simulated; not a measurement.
{"material": "amorphous Ti₃₈Al₃₁Nb₃₁ oxide", "family": "optical oxide films and glasses", "design": {"base": "Nb", "second": "Ti", "second_percent": 38, "third": "Al", "third_percent": 31, "fourth": null, "fourth_percent": 0}, "nominal_atomic_percent": {"Al": 10.33, "Nb": 10.33, "O": 66.67, "Ti": 12.67}, "method": "One cell of this glass, which learned potentials quenched from the melt and DFT then relaxed. One cell's values scatter about the glass's. Springs kept the hot anions from pairing. So fast a quench leaves more disorder than a real glass has, and the composition may really crystallise or unmix. VASP then calculated the cells in r²SCAN+rVV10 at one k-point, without spin. A cell counts as relaxed if no force is over 0.15 eV/Å. A learned potential proposes how the ions follow a strain or a field, and directions in which it slides are pinned. That can leave one cell's modulus a fifth too high. The moduli are Voigt's averages, an upper bound. Neighbours are counted within 1.32 times the cation's usual distance to its three nearest anions, and their means are over the cations. The mean bond length averages each kind of bond's median. The formation energy is from the elements' crystals and molecules, whose runs had their own cutoff and k-meshes, with no correction. The electrons' responses are plain r²SCAN's. The spectrum is of independent electrons on a finer mesh, with the empty bands raised by HSE06's shift. Tauc's line is fitted where α is 30,000 to 200,000 per cm, and no gap is given where it ends well below the cells' lowest transitions. The index is at 633 nm, from ε∞ in a finite field, with that spectrum's dispersion.", "check_against_measurements": {"summary": "Against measurements on dense films and bulk glasses of oxides and oxynitrides, this method's mean error, and its root-mean-square error in a change, were: density 1% low and 5% (45 cases); Young's modulus 18% low and 21% (29 cases); index 1% high and 3% (34 cases); dielectric constant κ 3% low and 37% (76 cases); Tauc gap 13% low and 23% (31 cases, and 1 with no value). Over amorphous materials of all sorts, they were 1% high and 2% for 50 bond lengths, and 1% high and 13% for 53 coordination numbers. No formation energy or thermal conductivity was compared.", "properties": {"density": {"bar": "met", "least_change_taken_as_resolved": "12%"}, "Young's modulus": {"bar": "missed, with an error in a change of 21% (23% among films), against a bar of 11% and 64% for predicting no change", "least_change_taken_as_resolved": "26%"}, "refractive index": {"bar": "missed, with an error in a change of 4.1% among films, against a bar of 3.5% and 19% for predicting no change", "least_change_taken_as_resolved": "7%"}, "dielectric constant κ": {"bar": "missed, with an error in a change of 37% (45% among films), against a bar of 15% and 90% for predicting no change", "least_change_taken_as_resolved": "57%"}, "Tauc gap": {"bar": "missed, with an error in a change of 23%, against a bar of 9% and 39% for predicting no change", "least_change_taken_as_resolved": "26%"}, "mean bond length": {"bar": "missed, with an error in a change of 2.7% among films, against a bar of 2% and 22% for predicting no change", "least_change_taken_as_resolved": "4%"}, "mean coordination number": {"bar": "missed, with an error in a change of 13% (15% among films), against a bar of 10% and 69% for predicting no change", "least_change_taken_as_resolved": "17%"}}}, "atoms_in_the_cell": {"Al": 10, "Nb": 10, "O": 66, "Ti": 13}, "density_g_per_cm3": 3.945, "youngs_modulus_gpa": 115.44, "mean_coordination": 5.333, "mean_bond_length_angstrom": 1.928, "formation_energy_ev_per_atom": -3.105, "static_dielectric_constant": 18.408, "refractive_index": 2.138, "tauc_gap_ev": 4.156, "bulk_modulus_gpa": 91.43, "shear_modulus_gpa": 44.759, "electronic_dielectric_constant": 4.352, "hse06_gap_between_levels_at_gamma_ev": 4.089, "failures": [], "structure_from_the_learned_potential": {"cubic_cell_side_angstrom": 10.661, "positions_angstrom": {"Al": [[8.117, 3.017, 2.739], [5.472, 2.574, 7.164], [6.194, 4.686, 4.57], [9.407, 10.323, 6.657], [0.944, 4.79, 5.843], [3.085, 2.832, 8.526], [9.418, 6.271, 9.598], [10.376, 0.841, 3.969], [6.899, 9.007, 0.505], [7.921, 8.576, 4.667]], "Nb": [[3.614, 4.634, 0.801], [1.359, 8.056, 6.687], [0.305, 8.055, 3.092], [0.478, 4.861, 2.444], [9.635, 10.306, 9.752], [4.226, 9.309, 6.475], [4.94, 9.935, 3.129], [10.415, 2.392, 7.019], [7.525, 7.754, 7.98], [5.836, 2.47, 0.08]], "O": [[5.146, 3.783, 5.778], [0.82, 9.839, 9.945], [2.087, 1.331, 8.821], [6.333, 8.529, 3.885], [0.088, 3.664, 0.939], [8.072, 7.755, 6.236], [6.405, 8.872, 9.468], [1.48, 3.124, 6.335], [8.128, 9.907, 8.003], [5.919, 6.556, 8.254], [10.521, 0.841, 5.72], [7.498, 5.252, 5.601], [6.006, 8.951, 6.935], [5.722, 9.907, 1.467], [10.295, 6.533, 1.862], [2.64, 5.05, 5.12], [4.928, 6.052, 4.438], [5.42, 4.491, 10.48], [10.03, 0.652, 8.034], [9.058, 4.491, 2.585], [1.288, 8.616, 1.615], [8.859, 1.626, 3.556], [6.182, 0.57, 3.817], [9.056, 7.97, 9.214], [1.788, 6.338, 2.914], [1.661, 1.272, 0.9], [3.242, 0.072, 2.466], [2.257, 9.801, 6.945], [6.924, 3.08, 4.066], [8.424, 5.862, 8.179], [4.027, 8.113, 3.123], [9.889, 1.234, 10.567], [10.394, 8.84, 6.767], [8.428, 5.749, 0.27], [7.262, 2.737, 1.205], [3.699, 2.186, 6.911], [1.042, 1.829, 3.404], [6.356, 1.123, 6.696], [10.585, 3.025, 8.778], [1.206, 6.144, 7.001], [3.105, 6.066, 10.422], [8.277, 10.259, 5.236], [4.344, 10.371, 8.16], [3.489, 4.747, 8.095], [10.633, 9.84, 3.477], [4.349, 2.499, 1.153], [8.997, 7.743, 3.488], [6.865, 7.49, 1.445], [3.427, 7.649, 5.99], [3.321, 9.846, 10.424], [4.401, 5.728, 2.014], [3.632, 2.391, 3.974], [8.558, 2.496, 6.455], [0.445, 5.878, 9.616], [2.368, 3.538, 10.042], [0.3, 4.539, 4.21], [6.611, 3.863, 7.878], [2.171, 7.871, 8.525], [10.058, 4.381, 6.637], [6.488, 0.905, 9.812], [4.836, 2.633, 8.938], [2.307, 3.913, 2.085], [4.156, 10.28, 4.988], [1.33, 7.8, 4.741], [8.486, 9.723, 0.445], [6.858, 5.584, 3.058]], "Ti": [[2.022, 6.076, 8.878], [5.284, 4.961, 8.629], [2.105, 10.119, 0.986], [2.446, 10.258, 8.831], [2.544, 1.966, 2.55], [6.277, 10.433, 8.376], [5.643, 6.994, 2.81], [0.702, 2.538, 10.4], [3.166, 6.64, 4.264], [7.331, 1.351, 4.938], [3.359, 3.277, 5.47], [8.366, 6.175, 1.971], [8.226, 4.471, 6.923]]}}, "structure_relaxed_by_dft": {"cubic_cell_side_angstrom": 10.659, "positions_angstrom": {"Al": [[8.111, 3.026, 2.757], [5.452, 2.538, 7.175], [6.187, 4.692, 4.599], [9.403, 10.317, 6.66], [0.943, 4.783, 5.86], [3.044, 2.843, 8.474], [9.423, 6.276, 9.609], [10.394, 0.847, 3.97], [6.896, 8.989, 0.52], [7.923, 8.589, 4.645]], "Nb": [[3.612, 4.625, 0.773], [1.352, 8.045, 6.684], [0.308, 8.063, 3.066], [0.474, 4.843, 2.445], [9.63, 10.28, 9.756], [4.209, 9.336, 6.478], [4.982, 9.952, 3.146], [10.408, 2.374, 7.038], [7.53, 7.748, 7.958], [5.841, 2.491, 0.057]], "O": [[5.148, 3.798, 5.829], [0.84, 9.833, 9.928], [2.025, 1.362, 8.793], [6.327, 8.547, 3.882], [0.077, 3.643, 0.951], [8.063, 7.758, 6.21], [6.407, 8.859, 9.478], [1.502, 3.158, 6.445], [8.106, 9.887, 7.971], [5.937, 6.538, 8.241], [10.536, 0.838, 5.732], [7.461, 5.254, 5.672], [5.974, 8.918, 6.946], [5.724, 9.903, 1.46], [10.307, 6.533, 1.843], [2.637, 5.064, 5.154], [4.897, 6.016, 4.403], [5.434, 4.474, 10.433], [10.01, 0.637, 8.052], [9.062, 4.503, 2.608], [1.321, 8.608, 1.604], [8.886, 1.656, 3.569], [6.197, 0.592, 3.805], [9.063, 7.971, 9.195], [1.794, 6.328, 2.923], [1.682, 1.288, 0.896], [3.268, 0.094, 2.459], [2.246, 9.802, 6.97], [6.931, 3.092, 4.098], [8.441, 5.857, 8.187], [4.025, 8.091, 3.13], [9.904, 1.188, 10.595], [10.39, 8.843, 6.779], [8.433, 5.755, 0.283], [7.23, 2.737, 1.24], [3.689, 2.155, 6.872], [1.095, 1.811, 3.433], [6.345, 1.108, 6.661], [10.477, 3.022, 8.802], [1.165, 6.146, 7.007], [3.118, 6.076, 10.406], [8.284, 10.265, 5.228], [4.345, 10.401, 8.154], [3.478, 4.745, 8.063], [10.618, 9.851, 3.45], [4.338, 2.496, 1.111], [8.992, 7.746, 3.474], [6.857, 7.478, 1.453], [3.404, 7.672, 5.98], [3.339, 9.894, 10.415], [4.467, 5.708, 1.939], [3.691, 2.478, 3.942], [8.545, 2.457, 6.458], [0.447, 5.871, 9.625], [2.331, 3.563, 9.994], [0.357, 4.486, 4.207], [6.627, 3.799, 7.915], [2.194, 7.848, 8.505], [10.034, 4.343, 6.588], [6.52, 0.938, 9.771], [4.787, 2.613, 8.917], [2.316, 3.917, 2.059], [4.151, 10.302, 4.983], [1.311, 7.816, 4.733], [8.497, 9.675, 0.464], [6.873, 5.605, 3.106]], "Ti": [[2.024, 6.059, 8.881], [5.283, 4.944, 8.589], [2.127, 10.137, 0.997], [2.424, 10.283, 8.836], [2.583, 1.975, 2.553], [6.271, 10.41, 8.4], [5.629, 6.978, 2.809], [0.689, 2.537, 10.384], [3.138, 6.668, 4.27], [7.346, 1.365, 4.974], [3.37, 3.302, 5.475], [8.369, 6.193, 1.985], [8.216, 4.449, 6.962]]}}, "run_times": ["melt and quench on the learned potential PET-MAD-S 1.6 (with VASP's single points, to correct its pressure), 6 runs (96 to 99 atoms): 5,397 to 7,299 s each on 4 vCPUs (AMD EPYC).", "r²SCAN+rVV10 relaxation in VASP, 6 runs (96 to 99 atoms): 328 to 7,031 s each on 16 vCPUs (AMD EPYC, Intel Xeon).", "r²SCAN response to a field in VASP, 4 runs (96 to 99 atoms): 1,246 to 2,293 s each on 16 vCPUs (AMD EPYC, Intel Xeon).", "r²SCAN+rVV10 force constants in VASP, 4 runs (96 to 99 atoms): 734 to 911 s each on 16 vCPUs (AMD EPYC, Intel Xeon).", "r²SCAN+rVV10 elastic constants in VASP, 6 runs (96 to 99 atoms): 811 to 1,791 s each on 16 vCPUs (AMD EPYC, Intel Xeon).", "HSE06 levels in VASP, 4 runs (96 to 99 atoms): 226 to 263 s each on 16 vCPUs (AMD EPYC, Intel Xeon).", "r²SCAN optical spectrum in VASP, 4 runs (96 to 99 atoms): 697 to 1,377 s each on 16 vCPUs (AMD EPYC)."]}